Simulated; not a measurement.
{"formula": "ScAg4", "space_group": "I4/m", "property": "vacancy", "of": {"defect": "Sc vacancy", "charge": 0}, "method": {"name": "r²SCAN supercell, relaxed in a fixed cell", "program": "dft", "known_error": "In 25 pure metals the vacancy's energy was 0.3 eV from the measured one on average and up to 1.1 eV off; no alloy or metallic compound was checked, and of magnetic compounds only two oxides, whose O vacancies were 0.3 and 0.9 eV too high."}, "notes": ["It is in a supercell of 60 atoms that repeats every 9.3 Å.", "In the compound the chemical potential of Sc is at most its element's, and wherever it is lower, the vacancy costs less by as much."], "structure": {"cell": {"a": 6.604, "c": 4.069}, "sites": [["Sc", "2a", 0, 0, 0], ["Ag", "8h", 0.1997, 0.4003, 0]], "relaxed_in": "r²SCAN", "starting_structure": "a measured one from the Crystallography Open Database"}, "values": {"formation_energy_with_its_atom_put_in_its_element_eV": 2.18, "the_same_with_no_atom_moved_eV": 2.28, "element_as": "hcp Sc (space group P6_3/mmc, ferromagnetic in r²SCAN, unlike the real metal; the moments lower that metal by about 40 meV per Sc atom)", "change_of_net_moment_muB": 0.0}, "ground_state": {"method": "r²SCAN", "program": "dft", "energy_above_hull_meV_per_atom": 0, "magnetic_order": "none"}, "notes_on_the_results": {"notes": ["Relaxing moves the nearest atoms: 12 Ag by 0.06 Å inwards.", "A learned potential (PET-OMat) gave DFT its first guess, and found no other low minimum by pushing the atoms around this vacancy."]}, "run_times": {"this_property": ["The learned potential PET-OMat, relaxations of a supercell with a vacancy (59 atoms, 1 defect position): 35 s on 16 vCPUs (AMD EPYC).", "r²SCAN relaxation in a fixed cell, 2 runs (3×3×3 k-mesh, 3 steps): 26 s (59 atoms) and 41 s (60 atoms) on 16 vCPUs (AMD EPYC).", "r²SCAN single point, 5 runs: from 15 s (59 atoms, 3×3×3 k-mesh) to 77 s (59 atoms, 144 k-points) on 16 vCPUs (AMD EPYC), summing to 3.3 min.", "r²SCAN single point (5 atoms, 324 k-points): 8 s on 4 vCPUs (AMD EPYC).", "Together these used 81 vCPU-minutes.", "Its runs, timed or not, include those on the perfect crystal, but not any shared ones behind its element's energy."]}}